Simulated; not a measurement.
{"series": "ZrO2 with 2n Cr on cation sites and n anion vacancies, in a cell of 32 formula units, stress-free", "what_changes": "the number n", "about": "These values are gathered from the members' own records, and the series may have further members that aren't given here. A pair of members is compared in the methods that have both. The methods disagree on it if two put it in opposite orders, each by more than any stated margin, and it's otherwise too close to tell if one is within that margin. Signs are counted likewise. A percentage is null where the mean size is within the margin. Agreement between methods doesn't show that they're right.", "quantities": [{"quantity": "the monoclinic (P2₁/c) phase's energy over the polar phase's, in meV per formula unit", "methods_and_checks": ["DFT, from structures that the learned potential PET-MAD proposed. Each semilocal functional has its own relaxations, and any other method is a single point on those of r²SCAN+rVV10. The nearest checks against measurements follow, for r²SCAN+rVV10. The tetragonal phase's energy over the monoclinic's at 0 K, against the heats of that change in hot HfO2 and ZrO2: 28% too high on 2 values (mark 30%); the change is 98% off. This missed our marks. Whether the dopants with which one lab found a high remanent polarisation (Y, La, Sr, Ba, Nd, Sm and Er) favour polar over monoclinic HfO2, at 6.25%, more than those with a low one (Al, Ga, In, Mg, Co and Ni): 42 of 42 pairs go the right way. This met our marks. The order within either group wasn't tested. Which way HfO2's phases move with more Y, Sr, Ba, Mg or Ce, against experiment: 5 of 6 go the right way. This met our marks. The wrong one is Mg's."], "members": [{"member": "n = 0 (Zr32O64)", "r²SCAN+rVV10": -34.2, "r²SCAN": -50.4, "PBEsol": -52.7, "LDA": -39.5, "HSE06": -62.7, "RPA@r²SCAN": -39.3}, {"member": "n = 1 (Zr30Cr2O63)", "r²SCAN+rVV10": -31.6, "r²SCAN": -48.5, "PBEsol": -49.1, "LDA": -36.1, "HSE06": -63.9}, {"member": "n = 2 (Zr28Cr4O62)", "r²SCAN": -55.6, "PBEsol": -56.1, "LDA": -45.7, "HSE06": -63.1}, {"member": "n = 3 (Zr26Cr6O61)", "note": "The polar phase isn't kept in LDA. Its own record lists a doubt. The cell that is listed as the polar phase is strongly distorted, and lies 28% of the way to the tetragonal phase.", "r²SCAN": -27.6, "PBEsol": -31.4, "HSE06": -41.6}]}, {"quantity": "the tetragonal (P4₂/nmc) phase's energy over the polar phase's, in meV per formula unit", "methods_and_checks": ["DFT, from structures that the learned potential PET-MAD proposed. Each semilocal functional has its own relaxations, and any other method is a single point on those of r²SCAN+rVV10. The nearest checks against measurements follow, for r²SCAN+rVV10. The tetragonal phase's energy over the monoclinic's at 0 K, against the heats of that change in hot HfO2 and ZrO2: 28% too high on 2 values (mark 30%); the change is 98% off. This missed our marks. Whether the dopants with which one lab found a high remanent polarisation (Y, La, Sr, Ba, Nd, Sm and Er) favour polar over monoclinic HfO2, at 6.25%, more than those with a low one (Al, Ga, In, Mg, Co and Ni): 42 of 42 pairs go the right way. This met our marks. The order within either group wasn't tested. Which way HfO2's phases move with more Y, Sr, Ba, Mg or Ce, against experiment: 5 of 6 go the right way. This met our marks. The wrong one is Mg's."], "members": [{"member": "n = 0 (Zr32O64)", "r²SCAN+rVV10": 26.8, "r²SCAN": 30.4, "PBEsol": 26.0, "LDA": 10.1, "HSE06": 31.7, "RPA@r²SCAN": 24.3}, {"member": "n = 1 (Zr30Cr2O63)", "r²SCAN+rVV10": 24.9, "r²SCAN": 26.3, "PBEsol": 23.7, "LDA": 11.3, "HSE06": 25.8}, {"member": "n = 2 (Zr28Cr4O62)", "note": "Its own record lists a doubt. The cell that is listed as tetragonal is so only on average. It has distorted with the cell's own period, and only 43% of the Hf and Zr that could have eight bonds keep them. An undistorted tetragonal phase would lie higher.", "r²SCAN": -16.1, "PBEsol": -19.5, "LDA": -28.9, "HSE06": -12.5}, {"member": "n = 3 (Zr26Cr6O61)", "note": "The polar phase isn't kept in LDA. Its own record lists a doubt. The cell that is listed as the polar phase is strongly distorted, and lies 28% of the way to the tetragonal phase. The cell that is listed as tetragonal is so only on average. It has distorted with the cell's own period, and only 55% of the Hf and Zr that could have eight bonds keep them. An undistorted tetragonal phase would lie higher.", "r²SCAN": -35.0, "PBEsol": -37.8, "HSE06": -33.0}]}, {"quantity": "the polar phase's gap, in eV", "methods_and_checks": ["DFT, from structures that the learned potential PET-MAD proposed. Each semilocal functional has its own relaxations, and any other method is a single point on those of r²SCAN+rVV10. The gap counts a defect's level. The nearest checks against measurements follow. The HSE06 gap, against a film of Hf0.5Zr0.5O2: 6% too high on 1 value (mark 10%). This met our marks."], "members": [{"member": "n = 0 (Zr32O64)", "r²SCAN+rVV10": 4.4, "r²SCAN": 4.4, "PBEsol": 3.87, "LDA": 3.9, "HSE06": 5.52, "G₀W₀@r²SCAN": 5.76}, {"member": "n = 1 (Zr30Cr2O63)", "r²SCAN+rVV10": 2.61, "r²SCAN": 2.57, "PBEsol": 1.53, "LDA": 1.41, "HSE06": 4.42}, {"member": "n = 2 (Zr28Cr4O62)", "r²SCAN+rVV10": 1.97, "r²SCAN": 1.96, "PBEsol": 0.98, "LDA": 0.86, "HSE06": 3.84}, {"member": "n = 3 (Zr26Cr6O61)", "note": "The polar phase isn't kept in LDA. Its own record lists a doubt. The cell that is listed as the polar phase is strongly distorted, and lies 28% of the way to the tetragonal phase.", "r²SCAN+rVV10": 2.01, "r²SCAN": 2.04, "PBEsol": 0.91, "HSE06": 3.88}], "agreement": {"margin": 0.03, "all methods": {"on_each_member's_sign": {"agree": 4, "disagree": 0}, "on_each_pair's_order": {"agree": 5, "disagree": 1}}, "r²SCAN against r²SCAN+rVV10": {"on_each_member's_sign": {"agree": 4, "disagree": 0}, "on_each_pair's_order": {"agree": 6, "disagree": 0}, "mean_difference": -0.005, "mean_absolute_difference_as_percent_of_the_mean_size": 0.7, "mean_absolute_difference_in_changes_between_members_as_percent_of_their_mean_size": 2.8}, "PBEsol against r²SCAN+rVV10": {"on_each_member's_sign": {"agree": 4, "disagree": 0}, "on_each_pair's_order": {"agree": 5, "disagree": 1}, "mean_difference": -0.925, "mean_absolute_difference_as_percent_of_the_mean_size": 33.7, "mean_absolute_difference_in_changes_between_members_as_percent_of_their_mean_size": 22.8}, "HSE06 against r²SCAN+rVV10": {"on_each_member's_sign": {"agree": 4, "disagree": 0}, "on_each_pair's_order": {"agree": 6, "disagree": 0}, "mean_difference": 1.67, "mean_absolute_difference_as_percent_of_the_mean_size": 60.7, "mean_absolute_difference_in_changes_between_members_as_percent_of_their_mean_size": 29.3}, "LDA against r²SCAN+rVV10": {"on_each_member's_sign": {"agree": 3, "disagree": 0}, "on_each_pair's_order": {"agree": 3, "disagree": 0}, "mean_difference": -0.937, "mean_absolute_difference_as_percent_of_the_mean_size": 31.3, "mean_absolute_difference_in_changes_between_members_as_percent_of_their_mean_size": 28.8}}}, {"quantity": "the barrier to uniform reversal by the tetragonal structure, in meV per formula unit", "methods_and_checks": ["DFT, from structures that the learned potential PET-MAD proposed. Each semilocal functional has its own relaxations, and any other method is a single point on those of r²SCAN+rVV10. A barrier is its top over the starting state, so it leaves out the larger climb from any lower structure on the way. Barriers have no measured values. The nearest checks against measurements follow, for r²SCAN+rVV10. The steepest slope of a uniform reversal's energy against its polarisation, on the route where it's least, against the coercive fields along c of (111) HfO2 films with Ce, Y or Zr: 7.7 times as large on 5 values (mark 50%). This missed our marks. Films switch by nuclei and moving walls."], "members": [{"member": "n = 0 (Zr32O64)", "r²SCAN+rVV10": 42.2, "r²SCAN": 40.8, "PBEsol": 41.5, "LDA": 39.0, "HSE06": 41.1, "RPA@r²SCAN": 45.6}, {"member": "n = 1 (Zr30Cr2O63)", "note": "Its own record lists a doubt. In r²SCAN, the top of the route by the tetragonal structure didn't settle, so it has no value there. In r²SCAN the band by the tetragonal structure doubles back, so its top isn't counted as this route's barrier.", "r²SCAN+rVV10": 69.0, "PBEsol": 64.1, "LDA": 57.1, "HSE06": 63.5}, {"member": "n = 2 (Zr28Cr4O62)", "r²SCAN+rVV10": 82.0, "r²SCAN": 80.5, "PBEsol": 81.3, "LDA": 84.7, "HSE06": 81.0}, {"member": "n = 3 (Zr26Cr6O61)", "note": "No value, for a reason that its own record gives."}], "agreement": {"margin": 2.0, "all methods": {"on_each_member's_sign": {"agree": 3, "disagree": 0}, "on_each_pair's_order": {"agree": 3, "disagree": 0}}, "PBEsol against r²SCAN+rVV10": {"on_each_member's_sign": {"agree": 3, "disagree": 0}, "on_each_pair's_order": {"agree": 3, "disagree": 0}, "mean_difference": -2.1, "mean_absolute_difference_as_percent_of_the_mean_size": 3.3, "mean_absolute_difference_in_changes_between_members_as_percent_of_their_mean_size": 10.6}, "LDA against r²SCAN+rVV10": {"on_each_member's_sign": {"agree": 3, "disagree": 0}, "on_each_pair's_order": {"agree": 3, "disagree": 0}, "mean_difference": -4.13, "mean_absolute_difference_as_percent_of_the_mean_size": 9.2, "mean_absolute_difference_in_changes_between_members_as_percent_of_their_mean_size": 36.7}, "HSE06 against r²SCAN+rVV10": {"on_each_member's_sign": {"agree": 3, "disagree": 0}, "on_each_pair's_order": {"agree": 3, "disagree": 0}, "mean_difference": -2.53, "mean_absolute_difference_as_percent_of_the_mean_size": 3.9, "mean_absolute_difference_in_changes_between_members_as_percent_of_their_mean_size": 11.3}, "r²SCAN against r²SCAN+rVV10": {"on_each_member's_sign": {"agree": 2, "disagree": 0}, "on_each_pair's_order": {"agree": 1, "disagree": 0}, "mean_difference": -1.45, "mean_absolute_difference_as_percent_of_the_mean_size": 2.3, "mean_absolute_difference_in_changes_between_members_as_percent_of_their_mean_size": 0.3}}}, {"quantity": "the barrier to uniform reversal across the cation planes, in meV per formula unit", "methods_and_checks": ["DFT, from structures that the learned potential PET-MAD proposed. Each semilocal functional has its own relaxations, and any other method is a single point on those of r²SCAN+rVV10. A barrier is its top over the starting state, so it leaves out the larger climb from any lower structure on the way. Barriers have no measured values. The nearest checks against measurements follow, for r²SCAN+rVV10. The steepest slope of a uniform reversal's energy against its polarisation, on the route where it's least, against the coercive fields along c of (111) HfO2 films with Ce, Y or Zr: 7.7 times as large on 5 values (mark 50%). This missed our marks. Films switch by nuclei and moving walls."], "members": [{"member": "n = 0 (Zr32O64)", "r²SCAN+rVV10": 129.1, "r²SCAN": 142.4, "PBEsol": 134.8, "LDA": 130.7, "HSE06": 163.8, "RPA@r²SCAN": 144.0}, {"member": "n = 1 (Zr30Cr2O63)", "r²SCAN+rVV10": 167.3, "r²SCAN": 181.2, "PBEsol": 164.8, "LDA": 159.6, "HSE06": 201.3}, {"member": "n = 2 (Zr28Cr4O62)", "note": "Its own record lists a doubt. On the route across the cation planes, in r²SCAN+rVV10, r²SCAN, PBEsol and LDA, an atom ends on another site than its own, as when it fills a vacancy. That hop is part of the route's energies and of the charge that it moves.", "r²SCAN+rVV10": 149.1, "r²SCAN": 152.1, "PBEsol": 142.7, "LDA": 149.0, "HSE06": 165.4}, {"member": "n = 3 (Zr26Cr6O61)", "note": "The polar phase isn't kept in LDA. Its own record lists a doubt. The cell that is listed as the polar phase is strongly distorted, and lies 28% of the way to the tetragonal phase. In images of the route across the cation planes, the DFT code warned of lower_energy_magnetic_state.", "r²SCAN": 186.8, "PBEsol": 172.5, "HSE06": 202.3}]}, {"quantity": "the barrier on the lowest free path found, in meV per formula unit", "methods_and_checks": ["DFT, from structures that the learned potential PET-MAD proposed. Each semilocal functional has its own relaxations, and any other method is a single point on those of r²SCAN+rVV10. A barrier is its top over the starting state, so it leaves out the larger climb from any lower structure on the way. On a free path the rows of atoms needn't reverse in step, so its barrier depends on the cell's size. The main method is r²SCAN+rVV10. The other methods have only the saddle that is highest in the main one. Barriers have no measured values. The nearest checks against measurements follow, for r²SCAN+rVV10. The steepest slope of a uniform reversal's energy against its polarisation, on the route where it's least, against the coercive fields along c of (111) HfO2 films with Ce, Y or Zr: 7.7 times as large on 5 values (mark 50%). This missed our marks. Films switch by nuclei and moving walls."], "members": [{"member": "n = 0 (Zr32O64)", "note": "Its rows are in step at its top.", "r²SCAN+rVV10": 42.2, "r²SCAN": 40.8, "PBEsol": 41.6, "LDA": 38.3, "HSE06": 40.9}, {"member": "n = 1 (Zr30Cr2O63)", "note": "Its own record lists a doubt. The free path's top lies at 0.06 eV a cell in PET-MAD and 0.89 in r²SCAN+rVV10, where an atom has moved 0.35 Å from the path. So the search is a poor guide here, and it wasn't tested that this saddle still joins the two states.", "r²SCAN+rVV10": 27.8, "r²SCAN": 26.2, "PBEsol": 26.6, "LDA": 24.5, "HSE06": 25.1}, {"member": "n = 2 (Zr28Cr4O62)", "note": "Its own record lists a doubt. r²SCAN+rVV10 found no saddle near the free path's top, which was only relaxed across PET-MAD's path, and wasn't relaxed in other functionals. The free path's top lies at 0.73 eV a cell in PET-MAD and 1.41 in r²SCAN+rVV10, where an atom has moved 0.41 Å from the path. So the search is a poor guide here, and it wasn't tested that this saddle still joins the two states."}, {"member": "n = 3 (Zr26Cr6O61)", "note": "The polar phase isn't kept in LDA. Not every route had a reversed state to search towards. Its own record lists a doubt. The cell that is listed as the polar phase is strongly distorted, and lies 28% of the way to the tetragonal phase. r²SCAN+rVV10 found no saddle near the free path's top, which was only relaxed across PET-MAD's path, and wasn't relaxed in other functionals. The free path's top lies at 0.49 eV a cell in PET-MAD and 2.97 in r²SCAN+rVV10, where an atom has moved 0.43 Å from the path. So the search is a poor guide here, and it wasn't tested that this saddle still joins the two states.", "HSE06": 95.7}]}, {"quantity": "the polarisation that reverses by the tetragonal structure, in μC/cm²", "methods_and_checks": ["DFT, from structures that the learned potential PET-MAD proposed. Each semilocal functional has its own relaxations, and any other method is a single point on those of r²SCAN+rVV10. The nearest checks against measurements follow, for r²SCAN+rVV10. The polarisation by the tetragonal route, against spontaneous ones inferred from Y-doped HfO2 films: 12% off on 3 values (mark 20%). This met our marks. That polarisation, against √3 times the remanent one of (111) HfO2 films with Ce, Y or Zr: 2.1 times as large on 5 values (mark 20%); the changes are 46% off; 2 of 2 go the right way. This missed our marks. A remanent value counts only the part of a film that is polar and switches."], "members": [{"member": "n = 0 (Zr32O64)", "r²SCAN+rVV10": 53.7, "r²SCAN": 51.7, "PBEsol": 54.5, "LDA": 56.4}, {"member": "n = 1 (Zr30Cr2O63)", "r²SCAN+rVV10": 47.2, "r²SCAN": 44.4, "PBEsol": 47.5, "LDA": 49.6}, {"member": "n = 2 (Zr28Cr4O62)", "r²SCAN+rVV10": 38.3, "r²SCAN": 36.2, "PBEsol": 39.2, "LDA": 41.6}, {"member": "n = 3 (Zr26Cr6O61)", "note": "The polar phase isn't kept in LDA. Its own record lists a doubt. The cell that is listed as the polar phase is strongly distorted, and lies 28% of the way to the tetragonal phase. In PBEsol, the reversed state of the route by the tetragonal structure relaxed to a structure nearer to the tetragonal phase.", "r²SCAN": 35.4}]}, {"quantity": "the polarisation that reverses across the cation planes, in μC/cm²", "methods_and_checks": ["DFT, from structures that the learned potential PET-MAD proposed. Each semilocal functional has its own relaxations, and any other method is a single point on those of r²SCAN+rVV10. The nearest checks against measurements follow, for r²SCAN+rVV10. The polarisation by the tetragonal route, against spontaneous ones inferred from Y-doped HfO2 films: 12% off on 3 values (mark 20%). This met our marks. That polarisation, against √3 times the remanent one of (111) HfO2 films with Ce, Y or Zr: 2.1 times as large on 5 values (mark 20%); the changes are 46% off; 2 of 2 go the right way. This missed our marks. A remanent value counts only the part of a film that is polar and switches."], "members": [{"member": "n = 0 (Zr32O64)", "r²SCAN+rVV10": 66.5, "r²SCAN": 67.8, "PBEsol": 66.2, "LDA": 66.1}, {"member": "n = 1 (Zr30Cr2O63)", "r²SCAN+rVV10": 73.1, "r²SCAN": 74.7, "PBEsol": 73.1, "LDA": 73.1}, {"member": "n = 2 (Zr28Cr4O62)", "note": "Its own record lists a doubt. On the route across the cation planes, in r²SCAN+rVV10, r²SCAN, PBEsol and LDA, an atom ends on another site than its own, as when it fills a vacancy. That hop is part of the route's energies and of the charge that it moves.", "r²SCAN+rVV10": 75.0, "r²SCAN": 75.9, "PBEsol": 74.9, "LDA": 75.7}, {"member": "n = 3 (Zr26Cr6O61)", "note": "The polar phase isn't kept in LDA. Its own record lists a doubt. The cell that is listed as the polar phase is strongly distorted, and lies 28% of the way to the tetragonal phase. In images of the route across the cation planes, the DFT code warned of lower_energy_magnetic_state.", "r²SCAN": 81.5, "PBEsol": 80.5}]}]}